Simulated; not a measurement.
{"formula": "C2HN3", "space_group": "Cmc2_1", "property": "effective masses", "method": {"name": "r²SCAN without spin–orbit coupling or phonons, as the bare bands' conductivity masses, averaged over each edge's carriers at 300 K", "program": "The DFT code and BoltzTraP2 26.3.1", "known_error": "In our tests against HSE06 with spin–orbit coupling, r²SCAN's mean masses were 8% off for the electrons of 12 semiconductors and 13% off for the holes of nine, which were mostly too light."}, "notes": ["A carrier's mass is the harmonic mean over directions.", "The distance to the next band is the least at one k-point, among the states within 0.1 eV of the edge.", "Coordinates of k are in the reciprocal axes of the conventional cell.", "The remaining notes are on the crystal's structure and ground state.", "The gap in r²SCAN is typically 20 to 30% too narrow, by our tests."], "caution": "The crystal's structure or ground state is in some doubt; see the notes after the results.", "values": {"electron_mass_mₑ": 0.6, "electron_masses_by_direction_mₑ": {"along c": 0.46, "along b": 0.64, "along a": 0.79}, "electron_density_of_states_mass_mₑ": 0.61, "effective_density_of_conduction_states_at_300_K_per_cm3": 1.2e+19, "conduction_bottom_at": "Γ", "distance_to_the_next_conduction_band_eV": 1.75, "hole_mass_mₑ": 1.4, "hole_masses_by_direction_mₑ": {"along b": 0.91, "along a": 1.7, "along c": 2.1}, "hole_density_of_states_mass_mₑ": 2.4, "effective_density_of_valence_states_at_300_K_per_cm3": 9.2e+19, "valence_top_at": "zone-boundary point k = (0.5, 0.5, 0)", "distance_to_the_next_valence_band_eV": 0.13}, "structure": {"cell": {"a": 7.628, "b": 4.489, "c": 4.035}, "sites": [["C", "8b", 0.171, 0.1595, 0], ["H", "4a", 0, 0.3872, 0.2992], ["N", "4a", 0, 0.2814, 0.0748], ["N", "8b", 0.1983, 0.1355, 0.6423]], "relaxed_in": "r²SCAN", "starting_structure": "a calculated one from the Open Quantum Materials Database"}, "ground_state": {"method": "r²SCAN", "program": "dft", "energy_above_hull_meV_per_atom": 336, "magnetic_order": "none"}, "notes_on_the_results": {"notes": ["The remaining notes are on the crystal's structure and ground state.", "Another structure of this formula, one from the Materials Project in space group P-1, whose strongest bonds, judged by their lengths, form chains, lies 261 meV per atom below the crystal."]}, "run_times": {"this_property": ["r²SCAN single point with band energies, 2 runs (12 atoms, 120 k-points): 10 s (bands at 138 k-points) and 13 s (bands at 253 k-points) on 4 vCPUs (AMD EPYC).", "r²SCAN single point with band energies, 3 runs (12 atoms, 120 k-points): from 7 s (bands at 287 k-points) to 11 s (bands at 320 k-points) on 16 vCPUs (AMD EPYC), summing to 25 s.", "BoltzTraP2, band interpolation and Boltzmann transport (12 atoms, 3 bands, 638 irreducible k-points): 12 s on 4 vCPUs (AMD EPYC).", "Together these used 9.0 vCPU-minutes."]}}